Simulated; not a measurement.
{"formula": "Mn2Al5Ge5", "space_group": "Cmcm", "property": "electric field gradients and quadrupole couplings", "method": {"name": "r²SCAN", "program": "dft", "known_error": "In our tests on 74 crystals, none a known magnet or with a U, 83 quadrupole couplings lay typically 10% from the measured ones, but small ones can be far off, and in four salts with nearly degenerate d orbitals Fe's Mössbauer splittings were mostly 1.6 to 3 times too large."}, "notes": ["The gradients are for atoms at rest. Vzz is the tensor's principal value of largest size. A coupling is the size of eQVzz/h, for the isotope's tabulated quadrupole moment Q (Stone, IAEA, INDC(NDS)-0833, 2021). A site's number counts its element's sites in the structure's order.", "The gradients are those of the magnetic state, whose order, uneven filling of the orbitals or slight distortion can give a site a gradient or an asymmetry that the structure's symmetry forbids. Where it makes a site's atoms differ, the largest is given. An NQR line leaves out the hyperfine field of that order, which would split it.", "The remaining notes are on the crystal's structure and ground state.", "r²SCAN can give a metal moments that are too large, or that the real one lacks, and can choose the wrong order."], "caution": "Some of these results are doubtful; see the notes after them.", "structure": {"cell": {"a": 5.402, "b": 12.721, "c": 11.461}, "sites": [["Mn", "8g", 0.2499, 0.1035, 0.25], ["Al", "4c", 0, 0.2831, 0.25], ["Al", "8f", 0, 0.0458, 0.6279], ["Al", "8f", 0, 0.3333, 0.5502], ["Ge", "4c", 0, 0.7768, 0.25], ["Ge", "8f", 0, 0.1565, 0.0601], ["Ge", "8f", 0, 0.4617, 0.1316]], "relaxed_in": "r²SCAN", "starting_structure": "a guess, made by putting other elements into another crystal's structure, and relaxing or resizing it with learned potentials"}, "values": {"sites": {"Mn": {"Vzz_1e21_V_per_m2": -4.54, "asymmetry": 0.53, "isotope": "55Mn", "quadrupole_coupling_size_MHz": 36.2, "highest_NQR_line_MHz": 10.3}, "Al1": {"Vzz_1e21_V_per_m2": -2.72, "asymmetry": 0.92, "Vzz_axis": "along b", "isotope": "27Al", "quadrupole_coupling_size_MHz": 9.65, "highest_NQR_line_MHz": 2.59}, "Al2": {"Vzz_1e21_V_per_m2": -1.77, "asymmetry": 0.56, "Vzz_axis": "towards a neighbouring Ge", "isotope": "27Al", "quadrupole_coupling_size_MHz": 6.28, "highest_NQR_line_MHz": 1.79}, "Al3": {"Vzz_1e21_V_per_m2": -1.2, "asymmetry": 0.21, "Vzz_axis": "at 29° to its shortest bond (to Ge)", "isotope": "27Al", "quadrupole_coupling_size_MHz": 4.25, "highest_NQR_line_MHz": 1.27}, "Ge1": {"Vzz_1e21_V_per_m2": -3.96, "asymmetry": 0.51, "isotope": "73Ge", "quadrupole_coupling_size_MHz": 18.8, "highest_NQR_line_MHz": 3.06}, "Ge2": {"Vzz_1e21_V_per_m2": -2.34, "asymmetry": 0.08, "isotope": "73Ge", "quadrupole_coupling_size_MHz": 11.1, "highest_NQR_line_MHz": 1.85}, "Ge3": {"Vzz_1e21_V_per_m2": 8.52, "asymmetry": 0.04, "isotope": "73Ge", "quadrupole_coupling_size_MHz": 40.4, "highest_NQR_line_MHz": 6.73}}}, "ground_state": {"method": "r²SCAN", "program": "dft", "energy_above_hull_meV_per_atom": 115, "magnetic_order": "antiferromagnetic"}, "notes_on_the_results": {"notes": ["By Löwdin's projections, Al1's p orbital along the axis of Vzz holds 0.74 electrons, and the two across it 0.59 each on average; Al2's p orbital along the axis of Vzz holds 0.74 electrons, and the two across it 0.62 each on average; Al3's p orbital along the axis of Vzz holds 0.70 electrons, and the two across it 0.61 each on average. These counts move charge from anions to cations, so they compare only between sites with like neighbours, and to about 0.03 electron. In our tests an imbalance of under 0.2 electron followed the gradient poorly.", "At Mn, Ge1, Ge2 and Ge3, a coarser mesh of k-points may change the gradient by up to a quarter, or by 0.04 × 10²¹ V/m² where it is small.", "Where the asymmetry is near 1, Vzz's sign and axis say little."]}, "run_times": {"this_property": ["r²SCAN single point with electric field gradients, 2 runs (48 atoms, spin-polarised): 61 s (72 k-points) and 93 s (126 k-points) on 16 vCPUs (AMD EPYC).", "r²SCAN single point (48 atoms, 120 k-points, spin-polarised): 2.6 min on 16 vCPUs (AMD EPYC).", "Together these used 83 vCPU-minutes."]}}